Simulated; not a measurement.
{"formula": "Ba2RhIrIn4", "space_group": "Amm2", "property": "Bader charges", "method": {"name": "r²SCAN, with Bader's analysis of the density", "program": "our DFT code", "known_error": "In our tests on over 100 crystals, our DFT code's and VASP's mean charges of an element differed by 0.01 e in the median, and by about 0.3 e at most, in perchlorates, where our DFT code's match a calculation with all the electrons."}, "notes": ["A Bader charge is not an oxidation state: in a salt it's usually smaller, and in an alloy it also counts how the atoms share the space.", "Our own script averages the atoms' charges, and gives any maximum of the density on a bond between two like atoms of a non-metal or metalloid to those atoms.", "Electrons between the atoms, as in an electride, count as an atom's unless the density has a maximum there.", "The values leave out spin–orbit coupling."], "values": {"mean_charges_e": {"Ba": 1.2, "Rh": -1.1, "Ir": -1.42, "In": 0.03}, "mean_basin_volumes_Å3": {"Ba": 27.5, "Rh": 24.5, "Ir": 27.5, "In": 25.8}}, "structure": {"cell": {"a": 8.055, "b": 4.493, "c": 11.617}, "sites": [["Ba", "2a", 0, 0, 0], ["Ba", "2b", 0.5, 0, 0.0999], ["Rh", "2a", 0, 0, 0.2643], ["Ir", "2b", 0.5, 0, 0.8317], ["In", "4c", 0.1939, 0, 0.717], ["In", "4c", 0.3049, 0, 0.3806]], "relaxed_in": "r²SCAN", "starting_structure": "a calculated one from the Open Quantum Materials Database"}, "ground_state": {"method": "r²SCAN", "program": "our DFT code", "energy_above_hull_meV_per_atom": 19, "magnetic_order": "none"}, "run_times": {"this_property": ["Our DFT code, r²SCAN single point with Bader charges (8 atoms, 480 k-points): 48 s on 4 vCPUs (AMD EPYC)."]}}